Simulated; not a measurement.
{"step": "Al(CH3CH(CH2)CH3)2(dmap)* → Al(CH3CH(CH2)CH3)(dmap)* + CH3CH(CH2)CH3*", "abbreviations": {"CH3CH(CH2)CH3": "isobutyl, C4H9", "dmap": "1-dimethylamino-2-propoxide, C5H12NO"}, "face": "θ-CuAl₂(001)", "about": "Part of a network of reactions for the thermal atomic layer deposition of CuAl2 on itself. The slab was cut from the crystal at rev-vdW-DF2's lattice (a = 6.044, c = 4.870 Å), and is 7.1 Å thick, with its lowest 55% of atoms held and Al outermost. In rev-vdW-DF2 it had the lowest surface energy of 29 endings of 9 low-index faces that aren't polar, each in its smallest cell, at chemical potentials midway between those of the film's equilibria with its two neighbouring solids. In rev-vdW-DF2's tests of this slab with Cl, CO and an adatom, a finer k-mesh than the energies' moved an energy of adsorption by up to 0.07 eV (5.8%), a wider cell (where the site was the same) by 0.02 eV (1.8%), and more held layers by 0.10 eV (8.0%), where the percentages are of those energies' mean size. The film is taken to be this form of the crystal, though it may grow in another, or be amorphous.", "method": "Plane-wave PAW DFT in our DFT code. rev-vdW-DF2 made the structures and vibrations, from starts that learned potentials proposed, and r²SCAN+rVV10, optB88-vdW and RPBE are single points on those structures. optB88-vdW is close kin to rev-vdW-DF2, so their agreement shows little, and RPBE has no dispersion, so it binds large fragments too weakly. A star marks what is adsorbed. Each fragment is alone in its cell on a clean face, where a film that grows is crowded and rough. Energies are electronic, with no zero-point energy unless they say so. The slab is Al80Cu30, with its lowest 60 atoms held, in a cell of 1.83 nm² by 27.5 Å, with a dipole correction. Its k-mesh is 2×2 shifted for structures and 3×3 for energies, which are extrapolated from a Gaussian smearing of 0.2 eV. Each energy had a search for lower electronic states. rev-vdW-DF2's also tested for a magnet, and the other methods have spin only where it found one. Wavenumbers are with the slab held still, so by the reduced mass the stretch of a bond to one of its atoms is too low, by up to about half where that atom is much the lighter. Reactants and products are each at their lowest found, and apart, from runs that aren't among those timed here. Free molecules and solids were relaxed in rev-vdW-DF2 too, in cells and meshes of their own, and each method has one cutoff for them and the slab. Atoms count as bonded within 1.22 times the sum of their covalent radii plus 0.1 Å, and hollows of different stacking aren't told apart.", "search": "The learned potential PET-MAD began 18 scans and 40 guesses with the bonds half made, and refined the lowest, which it also tried at 24 other places. Another learned potential climbed from 32 copies of the lowest tops. DFT tried 3 of the lowest paths, and a lower one may exist. Moves between sites and conformers are taken to be faster than the step. One calculator jumped between all these structures, which is the likely cause of any warning on its trajectory's energy.", "known_errors": ["Against 15 barriers of small molecules on Ru, Rh, Ir and NiAl, derived from measurements (three are those of functionals that match molecular beams, one of them RPBE), the mean absolute error was 0.41 eV (46% of the mean size) in rev-vdW-DF2, 0.50 (55%) in r²SCAN+rVV10, 0.35 (39%) in optB88-vdW and 0.16 (18%) in RPBE. On average rev-vdW-DF2 put the 7 from the gas 0.56 eV (77%) too low, the 5 splittings on the surface 0.29 eV (31%) too low and the 3 recombinations 0.28 eV (22%) too high. In rev-vdW-DF2, 29 differences between them of over 0.2 eV (0.87 on average) were 58% off, and 86% had the right sign. So rev-vdW-DF2 missed our pass mark (0.2 eV and 25%, with differences under 50% off and 85% right in sign). RPBE met it. Trends between faces are barely tested. No measured case had a halogen, a precursor or a large ligand, or was on Mo or a silicide.", "In all 26 whole reactions that were checked against tabulated enthalpies (of metal halides, carbonyls and RuO₄), all four methods put the way from the gaseous precursor to the film too far uphill, by a mean 1.6 to 1.9 eV a molecule (47% to 57% of the mean size). Their spread doesn't show this error, and how it's shared among the steps is unknown.", "A random 162 steps were searched again on PET-MAD alone, about three times as hard and from another seed. In rev-vdW-DF2 its top was over 0.1 eV lower (about 14% of a typical barrier) in 24, and that much higher in 11. Only 10 of the lower ones were converged saddles that lead to the products, and those were at most 0.5 eV lower.", "As a test of the program alone, VASP made r²SCAN+rVV10 single points on the same structures for 1099 steps of smaller fragments without spin. Its barriers differed from our DFT code's by a mean 0.004 eV (0.6% of their mean size), and by at most 0.03."], "outcome": "The top is a saddle that was converged on DFT's forces, with a negative curvature along its mode. DFT relaxations from its two sides gave the structures before and after it. Those could stop at 0.05 eV/Å, so either may be a shelf and no true minimum.", "top_above_the_reactants_eV": {"rev-vdW-DF2": 0.86, "r²SCAN+rVV10": 0.81, "optB88-vdW": 0.95, "RPBE": 0.87, "range": "0.14 eV, 16% of their mean size (0.14 eV without RPBE)"}, "top_above_the_free_molecule_eV": {"rev-vdW-DF2": -0.89, "r²SCAN+rVV10": -0.93, "optB88-vdW": -1.02, "RPBE": 1.1, "range": "2.12 eV, 215% of their mean size (0.13 eV without RPBE)", "signs": "differ, but only by RPBE's"}, "reaction_energy_eV": {"rev-vdW-DF2": -0.36, "r²SCAN+rVV10": -0.38, "optB88-vdW": -0.3, "RPBE": -0.73, "range": "0.43 eV, 97% of their mean size (0.08 eV without RPBE)", "signs": "agree"}, "rates": {"about": "By transition-state theory, at kT/h over the highest in free energy of the top and the two sides, with no tunnelling, diffusion or count of equivalent paths. Where two fragments meet, a constant is per site, and is to be multiplied by both coverages. The adsorbate's atoms vibrate harmonically on a rigid slab, with imaginary modes and those under 50 cm⁻¹ raised to that, which understates the entropy of what is loosely bound.", "°C": [200, 300, 400], "forward": {"rev-vdW-DF2_zero_point_change_to_the_top_eV": -0.02, "rev-vdW-DF2_prefactor_over_the_top_at_300_°C_per_s": "3.6e+12", "log10_rate_constant_per_s": {"rev-vdW-DF2": [3.5, 5.1, 6.3], "r²SCAN+rVV10": [4.1, 5.6, 6.7], "optB88-vdW": [2.6, 4.4, 5.6], "RPBE": [3.5, 5.1, 6.2], "range": [1.5, 1.2, 1.1], "range_without_RPBE": [1.5, 1.2, 1.1]}}, "backward": {"rev-vdW-DF2_zero_point_change_to_the_top_eV": -0.02, "rev-vdW-DF2_prefactor_over_the_top_at_300_°C_per_s": "1.2e+12", "log10_rate_constant_per_s": {"rev-vdW-DF2": [-0.7, 1.6, 3.2], "r²SCAN+rVV10": [-0.3, 1.9, 3.4], "optB88-vdW": [-1.0, 1.3, 2.9], "RPBE": [-4.7, -1.7, 0.4], "range": [4.4, 3.6, 3.0], "range_without_RPBE": [0.7, 0.6, 0.5]}}, "from_the_gas": {"about": "Of an ideal gas that is trapped at every collision, and then either leaves or takes this step, on 15 sites a nm².", "collisions_per_site_and_s_at_10_Pa": [5200.0, 4700.0, 4300.0], "log10_chance_per_collision": {"rev-vdW-DF2": [0.0, -0.1, -0.4], "r²SCAN+rVV10": [0.0, 0.0, -0.2], "optB88-vdW": [0.0, 0.0, -0.1], "RPBE": [-18.7, -16.6, -15.0], "range": [18.7, 16.6, 14.9], "range_without_RPBE": [0.0, 0.1, 0.3]}}}, "in_rev-vdW-DF2": {"apart": {"Al(CH3CH(CH2)CH3)2(dmap)*": "Al to 2 Al; O to 1 Al; N to 1 Al", "Al(CH3CH(CH2)CH3)(dmap)*": "Al to 3 Al; O to 1 Al", "CH3CH(CH2)CH3*": "C to 1 Al"}, "along_the_path": {"before": {"eV_against_the_top_on_the_structures_mesh": -0.35, "parting_Al1–C2_Å": 2.02, "bonded": "O to 1 Al"}, "top": {"eV_against_the_top_on_the_structures_mesh": 0.0, "parting_Al1–C2_Å": 2.34, "bonded": "Al to 2 Al; C to 1 Al; O to 1 Al"}, "after": {"eV_against_the_top_on_the_structures_mesh": -0.63, "parting_Al1–C2_Å": 3.26, "bonded": "Al to 3 Al; C to 1 Al; O to 1 Al"}}, "at_the_top": {"bonds_to_the_slab_Å": {"Al1–Al(s)": [2.86, 3.16], "C2–Al(s)": [2.33], "O34–Al(s)": [1.92]}, "own_bonds_Å": {"Al1–C2": 2.34, "C2–C5": 1.52, "C5–C7": 1.53, "C5–C11": 1.53, "Al1–C15": 2.02, "C15–C18": 1.54, "C18–C20": 1.53, "C18–C24": 1.53, "C28–C32": 1.52, "Al1–O34": 1.95, "C32–O34": 1.45, "C32–C35": 1.53, "Al1–N38": 2.13, "C35–N38": 1.48, "N38–C39": 1.48, "N38–C43": 1.48}, "bader_charge_e": -0.55, "bader_charges_e": {"Al1": 1.99, "C2": -0.75, "C5": 0.1, "C7": 0.01, "C11": 0.01, "C15": -0.65, "C18": 0.09, "C20": 0.03, "C24": 0.01, "C28": 0.01, "C32": 0.46, "O34": -1.41, "C35": 0.29, "N38": -1.11, "C39": 0.3, "C43": 0.27}, "work_function_eV": {"clean": 4.06, "with_it": 3.07}, "largest_move_of_a_slab_atom_Å": 0.42, "wavenumbers_cm-1": "479i 32 46 58 59 64 70 83 101 106 110 120 132 140 148 166 171 174 190 216 231 241 248 253 261 275 282 287 303 332 343 355 361 370 398 408 420 461 471 488 498 537 574 596 622 795 799 808 820 829 888 892 909 915 922 935 942 949 951 991 1001 1017 1031 1037 1068 1082 1091 1114 1145 1161 1163 1167 1172 1174 1200 1224 1268 1284 1299 1301 1304 1313 1323 1329 1332 1338 1348 1352 1360 1363 1381 1385 1411 1417 1421 1424 1426 1427 1428 1430 1440 1440 1443 1446 1448 1453 1455 1457 2848 2849 2859 2865 2891 2892 2910 2910 2914 2916 2928 2928 2930 2936 2961 2970 2976 2987 2988 2989 2991 2993 2998 3001 3011 3020 3022 3027 3064 3073", "structure_Å": "Al1 0.00 0.00 2.60; C2 0.43 2.30 2.41; H3 1.20 1.75 1.85; H4 -0.59 2.38 2.01; C5 0.88 3.17 3.58; H6 0.80 2.60 4.52; C7 2.35 3.56 3.46; H8 2.99 2.68 3.34; H9 2.69 4.10 4.36; H10 2.51 4.23 2.59; C11 -0.01 4.41 3.73; H12 0.10 5.08 2.85; H13 0.25 4.98 4.63; H14 -1.08 4.15 3.79; C15 1.67 -0.30 3.69; H16 2.43 0.05 2.96; H17 1.66 0.50 4.45; C18 2.23 -1.58 4.35; H19 3.27 -1.36 4.64; C20 1.50 -1.97 5.63; H21 0.49 -2.37 5.42; H22 2.04 -2.76 6.17; H23 1.39 -1.12 6.32; C24 2.29 -2.76 3.38; H25 1.29 -3.02 3.00; H26 2.92 -2.52 2.51; H27 2.72 -3.66 3.86; C28 -1.81 -3.54 3.55; H29 -2.59 -3.79 4.28; H30 -0.83 -3.68 4.02; H31 -1.90 -4.23 2.70; C32 -1.99 -2.10 3.10; H33 -2.95 -2.00 2.56; O34 -0.94 -1.66 2.19; C35 -1.96 -1.16 4.30; H36 -2.93 -1.21 4.84; H37 -1.17 -1.47 4.99; N38 -1.66 0.23 3.90; C39 -1.38 1.03 5.12; H40 -2.23 0.97 5.82; H41 -0.47 0.65 5.61; H42 -1.23 2.08 4.84; C43 -2.84 0.82 3.21; H44 -2.61 1.85 2.90; H45 -3.71 0.83 3.88; H46 -3.07 0.24 2.31; Al(s) -1.42 0.81 -0.11; Al(s) 1.14 -0.08 -0.03; Al(s) 0.68 3.19 0.27; Al(s) -1.04 -2.20 0.35"}}, "notes": ["Whatever has over nine atoms other than H is in a wider cell than the rest. Each energy is taken against its own cell's clean slab.", "In RPBE the reactant lies above the free molecule at this structure, so that method's rates here mean little.", "No barrier was sought between the gas and its adsorbed state."], "run_times": ["a search for a fragment's poses with the learned potential PET-MAD (156 atoms): 2,304 s on 16 vCPUs (Intel Xeon).", "a search for a step's saddles with the learned potential PET-MAD (156 atoms): 2,727 s on 16 vCPUs (AMD EPYC).", "rev-vdW-DF2 search for a saddle and its ends in our DFT code, with the learned potential PET-MAD choosing the steps (156 atoms): 1,402 s on 16 vCPUs (AMD EPYC).", "rev-vdW-DF2 relaxation of a slab in our DFT code (110 atoms): 31 s on 16 vCPUs (AMD EPYC).", "rev-vdW-DF2 single point on a slab in our DFT code, with a search for lower electronic states, 3 runs (110 to 156 atoms): 26 to 293 s each on 16 vCPUs (AMD EPYC).", "r²SCAN+rVV10 single point on a slab in our DFT code, with a search for lower electronic states, 2 runs (110 to 156 atoms): 165 to 554 s each on 16 vCPUs (AMD EPYC, Intel Xeon).", "optB88-vdW single point on a slab in our DFT code, with a search for lower electronic states, 2 runs (110 to 156 atoms): 61 to 154 s each on 16 vCPUs (AMD EPYC).", "RPBE single point on a slab in our DFT code, with a search for lower electronic states, 2 runs (110 to 156 atoms): 47 to 187 s each on 16 vCPUs (AMD EPYC, Intel Xeon).", "searches for saddles and their ends with a learned potential, and not DFT (156 atoms): 25 s on one shared H100.", "rev-vdW-DF2 force constants of an adsorbate by finite differences in our DFT code, 8 runs (156 atoms): 700 to 1,807 s each on 16 vCPUs (AMD EPYC, Intel Xeon)."]}